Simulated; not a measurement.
{"material": "amorphous Ta₇₉Ga₂₁ oxide", "nominal_atomic_percent": {"Ga": 6.38, "O": 69.6, "Ta": 24.01}, "how_its_cells_were_made": "The learned potential PET-MAD-S 1.6 cooled 6 melts of about 99 atoms (starting temperature 4100 to 4400 K) at 90 to 96 K/ps, with its pressure corrected to DFT's, to 45% of their starting temperature, and then to 300 K in a few ps. VASP, in r²SCAN+rVV10 without spin, then relaxed each glass's atoms and volume at 0 K. Springs kept the hot anions from pairing. So fast a quench leaves more disorder than a real glass has, and the composition may really crystallise or unmix.", "cell": "Number 5 of 6. One cell's values scatter about the glass's.", "atoms_in_the_cell": {"Ga": 6, "O": 69, "Ta": 24}, "structure": {"method": "A learned potential's quench, last relaxed in r²SCAN+rVV10 by our DFT code.", "cubic_cell_side_angstrom": 11.21, "positions_angstrom": {"Ga": [[4.2, 7.49, 11.14], [9.09, 0.51, 1.71], [2.26, 9.3, 5.12], [9.72, 8.7, 1.82], [10.47, 3.18, 3.32], [7.66, 10.33, 8.9]], "O": [[8.9, 3.51, 4.16], [7.69, 1.88, 0.62], [10.47, 10.53, 2.51], [4.24, 5.91, 10.09], [7.23, 0.91, 9.25], [9.73, 7.67, 3.43], [0.31, 7.41, 1.74], [5.83, 7.47, 0.79], [3.24, 4.63, 6.05], [4.42, 11.11, 6.82], [6.87, 8.6, 2.88], [3.85, 2.66, 7.9], [6.08, 4.23, 5.08], [6.3, 7.73, 5.49], [8.32, 0.72, 3.44], [7.17, 9.25, 10.3], [9.81, 0.57, 11.12], [2.23, 6.16, 3.31], [8.15, 0.84, 6.52], [6.32, 2.52, 7.26], [1.48, 9.18, 6.71], [5.57, 5.07, 7.62], [2.96, 10.23, 8.79], [0.61, 8.72, 9.38], [2.74, 6.87, 0.94], [10.98, 3.45, 10.79], [8.34, 10.01, 1.43], [1.71, 1.12, 7.29], [6.11, 10.73, 4.95], [8.56, 3.16, 9.56], [2.79, 0.97, 0.29], [4.08, 8.21, 7.49], [4.39, 2.08, 5.25], [4.06, 9.36, 4.92], [5.74, 3.21, 10.01], [4.26, 0.55, 2.9], [2.36, 0.03, 4.85], [8.57, 9.3, 5.09], [4.88, 2.31, 1.02], [4.5, 0.68, 9.76], [8.61, 6.34, 5.49], [0.66, 6.25, 5.42], [11.01, 4.92, 3.04], [1.03, 9.15, 3.83], [1.52, 4.15, 8.47], [8.38, 3.88, 6.86], [2.79, 8.12, 10.09], [9.99, 2.28, 1.81], [6.71, 9.66, 7.51], [10.09, 1.88, 7.64], [9.48, 10.36, 8.67], [4.47, 9.43, 0.19], [8.4, 7.39, 1.08], [0.48, 3.55, 6.12], [0.14, 1.9, 4.29], [8.44, 4.55, 0.99], [0.61, 6.18, 10.45], [1.82, 9.59, 0.74], [10.53, 8.98, 0.14], [2.94, 3.47, 2.77], [6.06, 11.14, 0.82], [5.05, 5.34, 1.84], [2.52, 4.22, 0.36], [1.62, 0.9, 2.53], [1.09, 0.09, 9.89], [7.43, 5.92, 3.24], [1.83, 6.57, 7.79], [10.8, 11.19, 5.48], [7.02, 5.75, 10.48]], "Ta": [[6.62, 9.33, 0.85], [3.24, 5.23, 1.95], [7.93, 4.64, 5.19], [5.97, 1.48, 10.93], [0.17, 1.64, 6.35], [3.23, 1.8, 1.92], [1.2, 4.46, 10.26], [3.46, 0.85, 8.08], [5.36, 9.03, 6.42], [7.82, 7.7, 4.22], [2.97, 10.48, 10.73], [1.55, 5.02, 6.65], [5.69, 4.98, 9.49], [7.99, 11.04, 4.99], [7.18, 6.07, 1.3], [1.1, 7.93, 0.06], [2.16, 8.34, 8.2], [0.54, 11.1, 3.72], [4.94, 3.59, 6.48], [10.68, 10.48, 10.09], [9.14, 3.06, 0.17], [4.28, 0.31, 4.76], [0.35, 6.59, 3.55], [8.1, 2.25, 7.9]]}}, "density": {"method": "The volume that VASP's r²SCAN+rVV10 gave after the learned potential's quench.", "known_error": "It was 4% from the measured density (root mean square) in 45 oxide glasses and dense films.", "g_per_cm3": 6.91}, "thermal_conductivity": {"method": "Calculated by the harmonic theory of Allen and Feldman, in r²SCAN+rVV10 without spin, by our plane-wave PAW DFT code. That relaxed the cell's atoms again at its volume, to 0.003 eV/Å, and found its force constants by perturbation theory, at 500 eV and Γ. They were interpolated to 4×4×4 wavevectors, with the long-ranged forces of the Born charges. A mode's diffusivity sums its couplings to the others by the heat flux, and we gave that sum's delta function a Gaussian's standard deviation of 1.1 meV, which is four spacings of the lower half of the modes. The modes have Bose–Einstein statistics, and the structure is frozen at every temperature. Anharmonicity, the long free paths of sound waves, any electrons' heat and a film's interfaces are left out.", "known_error": "It usually reads low, and it failed its check on films. For about 55 bulk oxide glasses at room temperature, it gave a median 0.8 of the measured value, and 0.65 to 1.1 for eight in ten. About a quarter of those were measured as diffusivities, which we multiplied by our own heat capacities. For 19 oxide and nitride films the median was 0.8 too, but that range was 0.5 to 1.6, and it predicted the changes between one laboratory's films no better than assuming none. In–Zn and In–Ga–Zn oxides read 0.45 to 0.75, and no oxide of Hf or Zr could be checked. Other temperatures are nearly unchecked, and the cold values can be much lower still, as Si₃N₄'s was at 100 K.", "cautions": ["Some of these results are doubtful; see the notes after them."], "at_300_k_w_per_m_k": 0.683, "along_x_y_and_z_at_300_k_w_per_m_k": [0.787, 0.627, 0.634], "by_temperature_w_per_m_k": {"100 K": 0.378, "150 K": 0.495, "200 K": 0.577, "250 K": 0.638, "300 K": 0.683, "400 K": 0.743, "500 K": 0.778, "600 K": 0.8}, "notes_on_the_results": {"cautions": ["In this cell, some interpolated modes away from Γ are imaginary, and are left out."]}}, "dielectric_response": {"method": "Perturbation theory in r²SCAN+rVV10 by our DFT code, on a shifted 2×2×2 mesh, with the ions' part from the harmonic modes at Γ. One soft mode can dominate that part in a cell.", "known_error": "These weren't themselves checked against measurements. In 356 oxide cells both constants were a median 2% above those of a method in VASP, whose static constant erred by about 25% against measured oxides. That one was 1.6 to 1.8 times too high for five of nine films with much La or Zr, and only 0.4 to 0.6 of the four highest measured constants, those of Nb₂O₅, SrTa₂O₆, LaLuO₃ and a bismuth borate.", "electronic_dielectric_constant": 4.02, "static_dielectric_constant": 20.5, "mean_born_charges_e": {"Ga": 3.39, "O": -2.4, "Ta": 6.05}}, "run_times": ["r²SCAN+rVV10 relaxation, perturbation theory with a field and Allen–Feldman sums in our DFT code (99 atoms): 665 s on 16 vCPUs (AMD EPYC)."]}